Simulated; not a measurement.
{"formula": "ScSe", "space_group": "Cmcm", "property": "optical response and colour of a metal", "method": {"name": "r²SCAN+rVV10", "program": "dft", "known_error": "In our tests on 21 metals, its reflectance near 633 nm missed the measured one by 4 percentage points in the median, but by 19 to 28 in copper, TiN and AuAl₂, and in an earlier test by 38 in VN."}, "notes": ["The spectrum is that of independent particles, without local fields or spin–orbit coupling. The free electrons' damping isn't calculated, but taken as 0.1 eV. The transitions between bands are smeared by 0.1 eV, and their lifetimes, which would smooth peaks and dips, are left out.", "A reflectance is a flat surface's at normal incidence, and the colour is that of its mirror reflection in daylight. They and ε are means over polarisations. The film is free-standing and has that mean ε, and the sunlight is AM1.5G. The sphere is far smaller than the wavelength, and a value for a range is a mean over photon energy. The dip is the lowest clear local minimum from 390 to 750 nm, and its place is only rough.", "Local fields would change ε most for light polarised perpendicular to its layers.", "The lowest plasmon is taken as the first energy at which ε₁ rises through zero with an ε₂ under 2, or under 5 if that zero is sharp. The strongest peak of energy loss can lie far higher."], "caution": "The crystal's structure or ground state is in some doubt; see the notes after the results.", "values": {"unscreened_plasma_energy_of_free_electrons_eV": 3.19, "least_unscreened_plasma_energy_over_polarisations_eV": 1.63, "polarisation_of_plasmon_and_onset": "along a", "lowest_plasmon_eV": 2.34, "interband_onset_eV": null, "width_of_clear_window_above_plasmon_eV": 0.0, "reflectance_percent": {"450 nm": 16, "550 nm": 31, "633 nm": 47, "650 nm": 49}, "permittivity_at_633_nm": {"ε1": -1.7, "ε2": 4.4}, "dip_in_reflectance": {"wavelength_nm": 490, "reflectance_percent": 14}, "interband_ε2": {"0.5 eV": 6.1, "0.75 eV": 6.5, "1 eV": 21, "1.25 eV": 20, "1.5 eV": 11, "2 eV": 4.0, "3 eV": 2.5, "5 eV": 6.5}, "plasmonic_quality_−ε1/ε2_at_633_nm": 0.39, "colour_CIELAB": {"L*": 63, "a*": 16, "b*": 28, "C*": 33}, "sunlight_absorbed_by_an_opaque_piece_percent": 58, "daylight_through_a_10_nm_film_percent": 72, "width_of_hyperbolic_range_eV": 0.12, "absorption_of_a_small_sphere_in_water_um2_per_um3": {"400 to 700 nm": 23, "700 to 1350 nm": 8.1}, "mean_interband_ε2_from_800_to_2500_nm": 14}, "structure": {"cell": {"a": 3.702, "b": 13.07, "c": 3.707}, "sites": [["Sc", "4c", 0, 0.1692, 0.25], ["Se", "4c", 0, 0.3773, 0.25]], "relaxed_in": "r²SCAN+rVV10", "starting_structure": "a calculated one from the Alexandria database"}, "ground_state": {"method": "r²SCAN+rVV10", "program": "dft", "energy_above_hull_meV_per_atom": 140, "magnetic_order": "none"}, "notes_on_the_results": {"notes": ["The free electrons' plasma energy is 3.19 eV (3.8 along a, 1.6 along b and 3.7 along c). The plasmon is given for light polarised along a, where the crystal conducts best. That polarisation's ε₁ first rises through zero at 0.75 eV, but with an ε₂ of 13 that is too damped to count as a plasmon. The lowest zero that is sharp, or has little loss, is the plasmon at 2.34 eV. By axis, the lowest plasmons are: 2.34 eV (a zero at 0.75 eV is too damped) along a, none under 8 eV (a zero at 0.42 eV is too damped) along b and 2.36 eV (a zero at 0.73 eV is too damped) along c.", "Up to 8 eV, the mean ε₂ of the transitions between bands has local peaks of 25 at 1.1 eV and 8.7 at 6.0 eV. For light polarised along a, the ε₂ of the transitions between bands is already over 1 at 0.3 eV, the lowest energy that is looked at, so no onset is given. It is over 1 at the plasmon, so no clear window, in which it would stay under 1, opens there.", "At 633 nm, by axis, ε is −3.7 + 3.9i along a, 4.4 + 4.5i along b and −5.9 + 4.9i along c. Depending on the polarisation, it reflects 55% along a, 22% along b and 64% along c, a contrast of 42 points.", "Between 0.5 and 5 eV, a small sphere of it in water absorbs with its most prominent peak at 2.13 eV, where its cross-section for each volume is 49 μm² per μm³ and ε is −2.8 + 2.9i for the polarisation that absorbs most. The sphere's plasmon needs ε₁ near −3.5 and a small ε₂.", "From 1.99 eV to 2.11 eV the crystal is hyperbolic: ε₁ is negative for one polarisation and positive for another, and in both larger in size than ε₂. The loss matters least at 2.07 eV, where ε is −2.6 + 3.4i along a, 4.8 + 4.4i along b and −3.7 + 3.4i along c. Its lower end is set by the positive ε₁, and just beyond it ε is 4.5 + 4.5i along b. Its upper end is set by the negative ε₁, and just beyond it ε is −3.0 + 3.0i along c.", "The remaining notes are on the crystal's structure and ground state.", "The crystal lies 140 meV per atom above another structure of this formula, one built by analogy with a form of ScTe, in space group P6_3/mmc.", "Another structure of this formula, a measured one (COD 1537916) in space group Fm-3m, lies 107 meV per atom below the crystal."]}, "run_times": {"this_property": ["r²SCAN+rVV10 single point with independent-particle optics (4 atoms, 672 k-points, 336-point k-mesh for the optics, 64 bands, k·p interpolation between the k-points): 78 s on 4 vCPUs (Intel Xeon)."]}}